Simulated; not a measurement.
{"formula": "BaCa2LaRh", "space_group": "P4/mmm", "property": "magnetic ground state among collinear orders", "method": {"name": "r²SCAN", "program": "dft", "known_error": "On metals with no moment on V to Ni or in an f shell in our tests, it told rightly whether a magnet has a net moment or is an antiferromagnet in 4 of 7, gave moments to 7 of 18 that have no magnetic order, and made weak magnets' moments several times too large. Its competing phases and elements may have used any of our builds. Put on one zero, their energies agreed within 0.13 meV per atom in nine of ten, but about one magnetic run in fifty ended in another state."}, "notes": ["The moments are spins alone, and a site's is that within a sphere whose radius is about 0.4 of its atom's shortest bond."], "caution": "Some of these results are doubtful; see the notes after them.", "structure": {"cell": {"a": 5.904, "c": 5.445}, "sites": [["Ba", "1a", 0, 0, 0], ["Ca", "2e", 0, 0.5, 0.5], ["La", "1c", 0.5, 0.5, 0], ["Rh", "1d", 0.5, 0.5, 0.5]], "relaxed_in": "r²SCAN", "starting_structure": "a calculated one from the Alexandria database"}, "values": {"magnetic_order": "ferromagnetic", "kind_of_order_is_decided_in_this_method": false, "net_moment_μB_per_formula_unit": 0.51, "magnetisation_T": 0.031, "site_moments_μB": {"Ba": 0.12, "Rh": 0.07}, "spin_polarisation_at_fermi_level_percent": -27, "list_of_orders": [{"order": "parallel spins", "energy_meV_per_magnetic_atom": 0}, {"order": "no moments", "energy_meV_per_magnetic_atom": 9.5}]}, "ground_state": {"method": "r²SCAN", "program": "dft", "energy_above_hull_meV_per_atom": 31}, "notes_on_the_results": {"notes": ["By their coarse meshes of k-points, the list's energies can be several meV off.", "The polarisation is averaged over about 0.1 eV, and is negative since it favours the minority spin.", "The magnetic order is undecided, since the lowest states are too close to rank with confidence. One of them has no moments, and the values are for another. DFT often gives a metal weak moments that the real one lacks, so this one's may not be real.", "This is the lowest state found from seven collinear starts. The list's distances and energies, per Rh, are from rougher runs with fewer k-points, on the structure relaxed from parallel spins. With the two compared states relaxed and with the full k-points, the best other state lies 3.3 meV per Rh higher. Most of the moment lies outside the spheres of the atoms that count as magnetic, so these energies aren't couplings between those atoms' spins."]}}